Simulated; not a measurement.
{"material": "amorphous La₆₆Si₁₉Zr₁₅ oxide", "nominal_atomic_percent": {"La": 24.72, "O": 62.55, "Si": 7.12, "Zr": 5.62}, "how_its_cells_were_made": "The learned potential PET-MAD-S 1.6 cooled 6 melts of about 98 atoms (starting temperature 3400 to 4100 K) at 80 to 230 K/ps, with its pressure corrected to DFT's, to 45% of their starting temperature, and then to 300 K in a few ps. VASP, in r²SCAN+rVV10 without spin, then relaxed each glass's atoms and volume at 0 K. Springs kept the hot anions from pairing. So fast a quench leaves more disorder than a real glass has, and the composition may really crystallise or unmix.", "cell": "Number 4 of 6. One cell's values scatter about the glass's.", "atoms_in_the_cell": {"La": 24, "O": 62, "Si": 7, "Zr": 6}, "structure": {"method": "A learned potential's quench, last relaxed in r²SCAN+rVV10 by our DFT code.", "cubic_cell_side_angstrom": 11.488, "positions_angstrom": {"La": [[0.87, 2.82, 1.64], [3.09, 4.96, 4.17], [7.32, 3.42, 9.06], [4.34, 5.37, 11.04], [3.46, 1.2, 11.41], [9.5, 0.84, 3.58], [5.13, 1.74, 3.2], [8.24, 3.59, 1.5], [4.26, 1.93, 7.35], [1.84, 7.16, 1.41], [5.99, 6.19, 2.65], [6.17, 9.67, 1.18], [5.13, 10.15, 5.42], [9.19, 9.31, 9.48], [5.61, 10.0, 9.0], [0.23, 10.55, 1.1], [7.48, 3.79, 5.18], [10.23, 6.15, 3.12], [1.14, 11.26, 9.07], [1.81, 0.48, 4.53], [1.28, 7.99, 5.56], [10.27, 5.96, 7.46], [8.68, 8.78, 5.49], [10.05, 1.64, 10.59]], "O": [[8.96, 4.04, 7.36], [8.31, 8.18, 3.06], [11.39, 1.77, 5.39], [3.33, 3.83, 6.33], [7.5, 2.25, 3.31], [7.14, 10.9, 10.72], [9.05, 5.9, 0.88], [1.53, 9.45, 10.89], [2.62, 1.65, 9.02], [3.62, 5.67, 1.82], [10.7, 8.98, 7.37], [1.52, 3.28, 4.08], [7.68, 2.04, 11.13], [3.18, 9.65, 8.94], [4.59, 10.7, 2.91], [3.17, 4.77, 8.76], [1.2, 10.5, 6.51], [0.4, 0.62, 2.83], [4.01, 0.92, 5.19], [6.05, 7.45, 0.61], [0.07, 2.29, 8.68], [11.35, 4.13, 6.2], [8.8, 1.73, 5.73], [4.26, 9.95, 11.22], [5.58, 11.45, 7.24], [9.09, 4.07, 10.47], [0.22, 5.49, 1.18], [8.68, 1.56, 8.44], [6.47, 5.62, 9.56], [7.98, 10.2, 7.69], [4.59, 8.2, 3.08], [2.67, 6.32, 6.43], [9.24, 10.47, 2.04], [3.13, 1.9, 2.14], [8.43, 8.59, 0.4], [1.47, 6.7, 3.69], [10.73, 8.29, 1.85], [9.48, 6.82, 9.79], [6.48, 2.46, 6.97], [7.33, 10.9, 5.07], [10.01, 2.01, 1.4], [5.14, 5.55, 7.12], [10.61, 10.82, 10.41], [2.29, 9.45, 2.06], [8.07, 6.85, 6.8], [0.1, 3.47, 11.0], [5.56, 8.51, 7.05], [10.6, 0.15, 7.53], [10.52, 7.14, 5.28], [3.26, 7.48, 10.77], [0.34, 5.29, 9.21], [5.31, 4.16, 3.92], [6.98, 8.13, 9.49], [8.02, 5.25, 3.48], [2.88, 9.6, 4.57], [10.42, 10.36, 5.11], [1.16, 0.91, 11.4], [10.49, 3.67, 3.67], [5.74, 0.81, 0.94], [6.44, 4.89, 0.66], [5.52, 1.37, 9.84], [2.8, 3.51, 11.14]], "Si": [[11.06, 10.41, 6.61], [6.56, 0.91, 11.02], [0.08, 3.31, 4.82], [9.19, 8.86, 1.84], [3.54, 5.18, 7.22], [3.05, 9.06, 10.47], [3.54, 9.45, 3.06]], "Zr": [[10.58, 5.32, 10.91], [1.52, 3.54, 9.53], [10.22, 2.32, 7.16], [7.58, 0.54, 6.88], [7.61, 6.63, 11.07], [6.44, 6.93, 7.87]]}}, "density": {"method": "The volume that VASP's r²SCAN+rVV10 gave after the learned potential's quench.", "known_error": "It was 4% from the measured density (root mean square) in 45 oxide glasses and dense films.", "g_per_cm3": 5.55}, "thermal_conductivity": {"method": "Calculated by the harmonic theory of Allen and Feldman, in r²SCAN+rVV10 without spin, by our plane-wave PAW DFT code. That relaxed the cell's atoms again at its volume, to 0.003 eV/Å, and found its force constants by perturbation theory, at 500 eV and Γ. They were interpolated to 4×4×4 wavevectors, with the long-ranged forces of the Born charges. A mode's diffusivity sums its couplings to the others by the heat flux, and we gave that sum's delta function a Gaussian's standard deviation of 0.94 meV, which is four spacings of the lower half of the modes. The modes have Bose–Einstein statistics, and the structure is frozen at every temperature. Anharmonicity, the long free paths of sound waves, any electrons' heat and a film's interfaces are left out.", "known_error": "It usually reads low, and it failed its check on films. For about 55 bulk oxide glasses at room temperature, it gave a median 0.8 of the measured value, and 0.65 to 1.1 for eight in ten. About a quarter of those were measured as diffusivities, which we multiplied by our own heat capacities. For 19 oxide and nitride films the median was 0.8 too, but that range was 0.5 to 1.6, and it predicted the changes between one laboratory's films no better than assuming none. In–Zn and In–Ga–Zn oxides read 0.45 to 0.75, and no oxide of Hf or Zr could be checked. Other temperatures are nearly unchecked, and the cold values can be much lower still, as Si₃N₄'s was at 100 K.", "at_300_k_w_per_m_k": 0.695, "along_x_y_and_z_at_300_k_w_per_m_k": [0.729, 0.671, 0.685], "by_temperature_w_per_m_k": {"100 K": 0.385, "150 K": 0.512, "200 K": 0.598, "250 K": 0.655, "300 K": 0.695, "400 K": 0.742, "500 K": 0.768, "600 K": 0.783}}, "dielectric_response": {"method": "Perturbation theory in r²SCAN+rVV10 by our DFT code, on a shifted 2×2×2 mesh, with the ions' part from the harmonic modes at Γ. One soft mode can dominate that part in a cell.", "known_error": "These weren't themselves checked against measurements. In 356 oxide cells both constants were a median 2% above those of a method in VASP, whose static constant erred by about 25% against measured oxides. That one was 1.6 to 1.8 times too high for five of nine films with much La or Zr, and only 0.4 to 0.6 of the four highest measured constants, those of Nb₂O₅, SrTa₂O₆, LaLuO₃ and a bismuth borate.", "electronic_dielectric_constant": 3.91, "static_dielectric_constant": 18.2, "mean_born_charges_e": {"La": 4.08, "O": -2.39, "Si": 3.13, "Zr": 4.69}}, "notes_on_the_results": {"remarks": ["1 of the 6 melts showed Bragg peaks at first, and ended amorphous only when cooled again, faster."]}, "run_times": ["r²SCAN+rVV10 relaxation, perturbation theory with a field and Allen–Feldman sums in our DFT code (99 atoms): 597 s on 16 vCPUs (AMD EPYC)."]}